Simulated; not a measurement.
{"formula": "NaTlAg2Cl6", "space_group": "R3", "property": "orbital make-up of the electronic states", "method": {"name": "r²SCAN+rVV10, with Löwdin's projections of the states", "program": "our DFT code", "known_error": "In our tests on 61 crystals, our DFT code and VASP agreed within 0.05 eV on a centre and 1 point on a share nine times in ten, but another choice of orbitals often changes a share by 10 to 60% of itself, and typically moves a centre by 0.1 eV, or by 0.3 for an early metal's d and 0.7 for a metal's p."}, "notes": ["Our DFT code projects the states on free atoms' orbitals, made orthogonal by Löwdin's method, and our own script averages over energy, so counts and shares are approximate.", "A shell's centre is the mean energy of the middle 80% of its filled states, over all its element's atoms, and its marks are the means around their 10% and 90% points. Its count includes its share of the bonds, so a formally empty shell has one too.", "Energies are from the valence-band top, and states are counted down to −12 eV, or −17 for Tl 6s, Tl 6p and Cl 3p. A shell may have gaps between its marks, so its centre is a mean and needn't be a level. Weight in a distant band can pull a mark far out, and the centre too.", "The shares of the highest filled and the lowest empty state are means over any states that are degenerate with them. Those within 0.3 eV can differ, since a flatter band nearby can outweigh that state.", "The rest of the states lies in shells that aren't named, such as most elements' outer s, or in no orbital, as between the atoms. Most metals' empty p shells aren't projected on, so their neighbours' counts and shares take in part of that weight.", "These states are calculated without spin–orbit coupling, which would split Tl 6p.", "The remaining notes are on the crystal's structure and ground state.", "r²SCAN+rVV10 puts Cu's and Ag's filled d levels too high, so such a compound's gap is typically 1 to 2 eV too narrow, and can close."], "structure": {"cell": {"a": 6.808, "c": 18.17}, "sites": [["Na", "3a", 0, 0, 0], ["Tl", "3a", 0, 0, 0.4929], ["Ag", "3a", 0, 0, 0.2913], ["Ag", "3a", 0, 0, 0.7999], ["Cl", "9b", 0.0019, 0.6987, 0.403], ["Cl", "9b", 0.0243, 0.3362, 0.5681]], "relaxed_in": "r²SCAN+rVV10", "starting_structure": "a calculated one from the Alexandria database"}, "values": {"filled_shells": {"Tl 6s": {"electrons_per_atom": 1.1, "centre_eV": -6.94, "lower_mark_eV": -13.4, "upper_mark_eV": -5.0}, "Tl 6p": {"electrons_per_atom": 1.3, "centre_eV": null, "lower_mark_eV": null, "upper_mark_eV": -2.8}, "Ag 4d": {"electrons_per_atom": 9.9, "centre_eV": -1.77, "lower_mark_eV": -3.5, "upper_mark_eV": -0.4}, "Cl 3p": {"electrons_per_atom": 5.5, "centre_eV": -2.77, "lower_mark_eV": -4.4, "upper_mark_eV": -0.9}}, "shares_within_0.3_eV_of_the_valence_band_top_percent": {"Ag 4d": 52, "Cl 3p": 46, "the rest": 1}, "shares_within_0.3_eV_of_the_conduction_band_bottom_percent": {"Cl 3p": 41, "Tl 6s": 39, "Ag 4d": 2, "the rest": 18}, "shares_of_the_highest_filled_state_percent": {"Ag 4d": 51, "Cl 3p": 48, "the rest": 1}, "shares_of_the_lowest_empty_state_percent": {"Tl 6s": 36, "Cl 3p": 34, "Ag 4d": 2, "the rest": 28}}, "ground_state": {"method": "r²SCAN+rVV10", "program": "our DFT code", "energy_above_hull_meV_per_atom": 8, "magnetic_order": "none"}, "notes_on_the_results": {"notes": ["Part of Tl 6p lies far down, among the s bands, which pull its lower mark down to −15.1 eV, and can pull its centre too, which comes out at −8.08 eV, so neither is given as a value."]}, "run_times": {"this_property": ["Our DFT code, r²SCAN+rVV10 single point with density of states (10 atoms, 5×5×5 k-mesh, 10×10×10 k-mesh for the density of states): 39 s on 16 vCPUs (Intel Xeon)."]}}